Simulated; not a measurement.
{"material": "amorphous SiO₂/largely crystalline HfO₂ with an oxide layer of 75% Lu and 25% Ho", "family": "dipole layers between amorphous silica and largely crystalline hafnia", "design": {"dopant": "Ho", "codopant": "Lu", "share": 75}, "added_cations_1e14_per_cm2": {"Ho": 1.81, "Lu": 5.44}, "method": "Learned potentials made this structure. NEP89 quenched the two films, and PET-MAD relaxed them, and then, with every mass set to 25 u, melted the middle of the stack at 5000 K, held it at 3200 K for 4.5 ps, cooled it to 1400 K in 9 ps and then to 100 K, and relaxed it. r²SCAN in our DFT code at 500 eV (PAW, Γ point, dipole correction) then relaxed it for up to 12 steps, towards 0.12 eV/Å. Atoms tagged 0 stayed where the potentials put them, and those tagged 2 moved as one body. The undoped stacks' and crystalline oxides' values were calculated beforehand in our DFT code, with the same PAW files. A threshold shift is the vacuum step of a blank, which is the same stack with a layer of HfO₂, less this stack's. The learned potential is poor for open 4f shells, so it melted Y in place of Ho, and only the DFT relaxation tells the two apart. There Ho is trivalent, with its 4f electrons held in the core, so their levels are left out of the gap.", "check_against_measurements": "This method missed its check: for six elements, differences between mean shifts were 0.32 V off, where 0.25 was allowed and predicting no change gives 0.44. That supports a large change's direction, and not its size. The other quantities are unchecked. No measured shift was compared for Ho. No measured shift was compared for Lu.", "limits": "There is no silicon channel, gate metal or fixed charge, and the layer was put at the interface by hand. The potentials have no explicit long-range electrostatics. PET-MAD's energies favour large dipoles more than r²SCAN's do, so it probably exaggerates differences between layers. The slab's free faces can set its gap. The melt's height is fixed by an assumed volume for each oxide, which the added thickness mostly repeats.", "note": "This is one small glass. Its step scatters from glass to glass by 0.6 to 1.2 V, depending on the layer, so only the mean of many is a prediction. A state's shares are as our DFT code divides it among the atoms, and another division would give other shares.", "caution": "Some of these results are doubtful; see the notes after them.", "zero_of_the_shifts": "The blank only adds HfO₂ to HfO₂, which should shift nothing, yet its vacuum step lies 0.26 ± 0.05 V from that of the stack with no layer, for an unknown cause. So the zero of these shifts is unsure by about that much, and those from the blank were mostly more negative than the measured ones. This layer's mean shift is negative from the blank and positive from the stack with no layer, so the calculation doesn't show which way it moves a threshold.", "threshold_shift_of_all_cells_V": {"mean": -0.136, "standard_error": 0.077, "cells": 128, "mean_from_the_stack_with_no_layer": 0.129}, "r2SCAN": {"vacuum_step_hafnia_less_silica_eV": -1.399, "slab_gap_eV": 3.76, "highest_filled_state_shares": {"O": 0.9, "Si": 0.0, "Hf": 0.01, "Ho": 0.0, "Lu": 0.08}, "lowest_empty_state_shares": {"O": 0.38, "Si": 0.0, "Hf": 0.62, "Ho": 0.0, "Lu": 0.0}, "threshold_shift_V": -0.303, "largest_force_left_eV_per_angstrom": 0.218, "dopants": {"Ho": {"effective_coordination_number": 5.51, "oxygen_bond_angstrom": 2.303, "share_of_its_oxygens_on_Si": 0.23, "share_of_its_oxygens_on_Hf": 0.77}, "Lu": {"effective_coordination_number": 5.18, "oxygen_bond_angstrom": 2.214, "share_of_its_oxygens_on_Si": 0.33, "share_of_its_oxygens_on_Hf": 0.62}}, "Si_O_Si_bridges": 44, "oxygens_on_one_Si": 8, "O_O_bonds": 0}, "structure_from_the_learned_potentials": {"cell_angstrom": [10.5, 10.5, 29.0], "elements": "O O O O O Si Si Si Si O Si Si O O O O O O O O Si Si O O Si Si O O O O Si O O Si Si O O Si O O Si Si Si Si O Si O O O O O O Si Si O O O Si O O O O O Si O O O O O Si O O Hf O Hf Hf Hf Hf O O O O O O O O O O O Hf O O O O O O O O O O O O O O Hf Hf Hf O O O O O Hf Hf Hf O O O O O Hf Hf Hf Hf Hf Hf O Hf O Hf Hf O O O O O Hf Hf O O Hf O O O Ho O O Lu Lu O Lu Ho O O O O Lu O Lu Lu O O O O", "tags": "01101001111001001110010101100011110000111111101110000111000000000011100122111121112121122122212112121221121221212121121212212222112211112122211211111111111111111111", "positions_angstrom": [[1.5, 6.109, 8.569], [7.193, 0.322, 11.956], [9.39, 9.496, 11.763], [9.453, 1.032, 5.242], [9.258, 6.862, 11.911], [4.208, 8.184, 6.247], [9.647, 2.476, 6.037], [8.635, 5.382, 12.034], [10.24, 8.129, 11.651], [3.854, 10.033, 11.222], [7.798, 5.285, 9.261], [3.072, 6.487, 8.436], [7.533, 4.379, 7.938], [7.513, 0.171, 14.654], [8.498, 3.562, 5.624], [2.8, 2.696, 7.561], [2.51, 1.427, 9.97], [9.836, 4.372, 12.372], [5.879, 7.019, 11.521], [9.347, 2.106, 7.6], [7.524, 4.675, 6.352], [6.459, 0.374, 13.419], [7.769, 8.031, 7.681], [9.418, 1.737, 11.778], [6.704, 9.218, 7.711], [0.062, 6.786, 8.903], [5.001, 6.345, 13.942], [3.265, 4.152, 5.477], [8.193, 6.123, 5.968], [9.105, 8.671, 5.441], [9.881, 2.812, 12.883], [2.802, 1.11, 14.409], [8.926, 0.463, 9.734], [4.87, 2.916, 12.525], [9.963, 10.041, 5.754], [0.976, 9.902, 5.234], [5.645, 8.907, 6.526], [2.952, 1.328, 8.426], [4.77, 2.061, 11.158], [0.939, 2.413, 13.095], [5.858, 5.866, 12.703], [5.543, 7.312, 9.917], [8.705, 0.385, 11.325], [2.188, 2.61, 14.085], [9.36, 5.772, 9.26], [2.338, 2.895, 6.005], [5.186, 9.858, 13.641], [3.965, 6.828, 9.786], [7.482, 5.572, 13.242], [3.351, 7.867, 7.6], [0.69, 3.065, 5.872], [9.98, 10.101, 7.376], [4.397, 5.188, 6.115], [4.048, 0.839, 10.361], [5.919, 8.757, 9.186], [3.482, 3.279, 13.296], [5.934, 4.643, 5.912], [2.359, 10.478, 5.849], [3.961, 5.355, 7.683], [3.424, 9.337, 5.427], [2.252, 0.192, 7.481], [2.692, 1.472, 5.254], [4.458, 0.77, 8.69], [8.807, 7.499, 6.574], [10.143, 7.243, 7.437], [4.354, 6.725, 5.5], [0.272, 7.864, 10.113], [6.543, 6.278, 9.17], [7.789, 4.735, 10.796], [9.003, 0.622, 8.157], [7.481, 0.161, 7.728], [0.871, 8.33, 12.817], [4.031, 5.024, 23.337], [5.181, 3.273, 23.762], [8.237, 8.661, 19.686], [5.66, 3.497, 18.141], [0.752, 8.092, 14.956], [0.227, 10.244, 18.151], [10.43, 3.283, 23.766], [1.528, 10.294, 20.065], [4.824, 5.389, 18.966], [1.625, 3.286, 20.078], [2.738, 3.281, 23.713], [9.351, 7.296, 15.088], [5.501, 5.025, 21.948], [9.25, 3.06, 19.279], [4.328, 6.751, 16.7], [5.5, 8.526, 21.946], [10.427, 10.282, 23.761], [5.421, 10.224, 18.464], [7.985, 10.28, 23.711], [8.027, 8.53, 21.754], [5.502, 1.528, 21.943], [9.688, 8.206, 18.302], [2.736, 10.278, 23.708], [9.424, 10.357, 19.801], [2.794, 8.49, 14.657], [2.78, 1.533, 21.753], [1.982, 5.029, 18.003], [2.778, 8.532, 21.749], [1.182, 1.508, 18.057], [5.178, 10.277, 23.758], [5.175, 6.775, 23.761], [5.48, 4.363, 12.194], [5.88, 6.866, 17.96], [1.366, 10.283, 22.235], [2.774, 1.498, 19.486], [8.029, 5.029, 21.756], [10.426, 6.779, 23.762], [4.065, 10.421, 20.024], [7.984, 6.783, 23.712], [7.252, 6.785, 19.973], [6.619, 3.277, 22.236], [8.105, 1.451, 19.563], [1.369, 3.283, 22.238], [7.054, 8.749, 18.088], [7.115, 5.074, 17.866], [8.03, 1.532, 21.755], [6.864, 10.204, 20.141], [7.988, 3.28, 23.713], [3.069, 4.768, 19.702], [4.028, 8.526, 23.334], [9.279, 8.53, 23.339], [8.218, 4.888, 19.611], [6.615, 6.777, 22.237], [9.282, 5.029, 23.34], [2.734, 6.782, 23.704], [4.034, 1.526, 23.337], [4.132, 3.571, 16.849], [0.812, 6.86, 18.169], [6.617, 10.278, 22.236], [0.25, 8.532, 21.949], [3.855, 0.972, 17.809], [6.876, 3.364, 20.093], [1.938, 6.804, 19.984], [4.133, 3.041, 19.573], [9.282, 1.532, 23.34], [2.931, 8.744, 19.714], [0.252, 1.536, 21.95], [2.78, 5.027, 21.752], [1.364, 6.781, 22.233], [9.32, 3.963, 16.478], [6.46, 1.528, 18.388], [0.25, 5.031, 21.947], [4.603, 1.521, 15.848], [6.862, 7.19, 16.087], [5.405, 9.928, 16.427], [4.877, 8.131, 15.173], [3.016, 9.889, 13.123], [9.963, 5.545, 18.877], [0.324, 3.529, 17.916], [8.236, 9.04, 16.149], [6.427, 2.882, 16.241], [1.824, 3.538, 15.328], [0.046, 9.567, 16.054], [5.724, 1.902, 13.548], [8.18, 5.543, 15.526], [8.922, 0.659, 17.475], [8.286, 2.093, 15.926], [3.033, 5.166, 16.078], [1.247, 6.612, 16.195], [8.88, 2.762, 14.094], [1.754, 8.713, 18.071], [4.672, 8.25, 18.901]]}, "structure_after_r2SCAN": {"cell_angstrom": [10.5, 10.5, 29.0], "elements": "O O O O O Si Si Si Si O Si Si O O O O O O O O Si Si O O Si Si O O O O Si O O Si Si O O Si O O Si Si Si Si O Si O O O O O O Si Si O O O Si O O O O O Si O O O O O Si O O Hf O Hf Hf Hf Hf O O O O O O O O O O O Hf O O O O O O O O O O O O O O Hf Hf Hf O O O O O Hf Hf Hf O O O O O Hf Hf Hf Hf Hf Hf O Hf O Hf Hf O O O O O Hf Hf O O Hf O O O Ho O O Lu Lu O Lu Ho O O O O Lu O Lu Lu O O O O", "tags": "01101001111001001110010101100011110000111111101110000111000000000011100122111121112121122122212112121221121221212121121212212222112211112122211211111111111111111111", "positions_angstrom": [[1.5, 6.109, 8.569], [7.402, 0.277, 11.85], [9.709, 9.585, 11.796], [9.453, 1.032, 5.242], [9.234, 6.954, 11.83], [4.208, 8.184, 6.247], [9.647, 2.476, 6.037], [8.707, 5.434, 11.966], [10.356, 8.114, 11.593], [3.943, 9.867, 11.071], [7.812, 5.282, 9.254], [3.072, 6.487, 8.436], [7.533, 4.379, 7.938], [7.873, 0.039, 14.492], [8.498, 3.562, 5.624], [2.8, 2.696, 7.561], [2.521, 1.363, 9.98], [9.984, 4.484, 12.259], [5.846, 6.93, 11.556], [9.347, 2.106, 7.6], [7.524, 4.675, 6.352], [6.735, 0.257, 13.335], [7.769, 8.031, 7.681], [9.581, 1.788, 11.874], [6.704, 9.218, 7.711], [0.071, 6.783, 8.885], [5.044, 6.033, 13.969], [3.265, 4.152, 5.477], [8.193, 6.123, 5.968], [9.105, 8.671, 5.441], [10.009, 2.969, 12.887], [2.944, 0.931, 14.271], [9.071, 0.52, 9.736], [5.023, 2.784, 12.544], [9.963, 10.041, 5.754], [0.976, 9.902, 5.234], [5.645, 8.907, 6.526], [2.952, 1.328, 8.426], [4.742, 1.92, 11.226], [1.058, 2.6, 13.234], [5.936, 5.716, 12.684], [5.541, 7.292, 9.94], [8.938, 0.421, 11.33], [2.366, 2.458, 14.163], [9.368, 5.778, 9.247], [2.338, 2.895, 6.005], [5.487, 9.72, 13.506], [3.966, 6.814, 9.788], [7.56, 5.547, 13.17], [3.351, 7.867, 7.6], [0.69, 3.065, 5.872], [9.98, 10.101, 7.376], [4.397, 5.188, 6.115], [4.056, 0.749, 10.331], [5.93, 8.732, 9.19], [3.728, 3.178, 13.488], [5.934, 4.643, 5.912], [2.359, 10.478, 5.849], [3.961, 5.355, 7.683], [3.424, 9.337, 5.427], [2.252, 0.192, 7.481], [2.692, 1.472, 5.254], [4.458, 0.77, 8.69], [8.807, 7.499, 6.574], [10.143, 7.243, 7.437], [4.354, 6.725, 5.5], [0.298, 7.897, 10.038], [6.552, 6.268, 9.194], [7.851, 4.711, 10.774], [9.003, 0.622, 8.157], [7.481, 0.161, 7.728], [1.071, 8.088, 12.668], [4.665, 4.841, 23.13], [5.815, 3.09, 23.555], [8.803, 8.474, 19.456], [6.159, 3.248, 18.004], [1.14, 7.761, 14.737], [0.805, 10.014, 17.935], [11.065, 3.1, 23.559], [2.142, 10.091, 19.878], [5.425, 5.206, 18.829], [2.217, 3.11, 19.876], [3.373, 3.098, 23.506], [9.77, 6.922, 14.988], [6.136, 4.842, 21.741], [9.906, 2.877, 19.164], [4.722, 6.651, 16.651], [6.135, 8.343, 21.739], [11.062, 10.099, 23.554], [6.029, 10.12, 18.259], [8.62, 10.097, 23.504], [8.662, 8.347, 21.547], [6.136, 1.345, 21.736], [10.264, 8.012, 18.102], [3.37, 10.095, 23.502], [10.043, 10.145, 19.601], [3.167, 8.233, 14.466], [3.414, 1.35, 21.546], [2.559, 4.874, 17.815], [3.413, 8.349, 21.542], [1.82, 1.258, 17.871], [5.812, 10.094, 23.551], [5.81, 6.592, 23.554], [5.598, 4.216, 12.125], [6.394, 6.68, 17.786], [2.001, 10.1, 22.028], [3.354, 1.352, 19.332], [8.664, 4.846, 21.549], [11.061, 6.596, 23.555], [4.64, 10.261, 19.753], [8.619, 6.6, 23.505], [7.852, 6.6, 19.745], [7.254, 3.094, 22.029], [8.786, 1.27, 19.39], [2.004, 3.1, 22.031], [7.634, 8.608, 17.831], [7.644, 4.856, 17.629], [8.665, 1.349, 21.548], [7.469, 10.03, 19.934], [8.622, 3.097, 23.506], [3.638, 4.628, 19.493], [4.663, 8.343, 23.127], [9.913, 8.346, 23.132], [8.803, 4.676, 19.368], [7.25, 6.593, 22.03], [9.916, 4.846, 23.133], [3.369, 6.598, 23.498], [4.668, 1.343, 23.13], [4.675, 3.578, 16.664], [1.404, 6.641, 17.953], [7.252, 10.095, 22.029], [0.885, 8.349, 21.742], [4.631, 1.14, 17.725], [7.472, 3.166, 19.882], [2.518, 6.63, 19.792], [4.716, 2.91, 19.491], [9.917, 1.349, 23.134], [3.524, 8.551, 19.498], [0.886, 1.352, 21.743], [3.414, 4.844, 21.544], [1.999, 6.598, 22.026], [9.764, 3.586, 16.435], [7.232, 1.337, 18.127], [0.885, 4.848, 21.74], [4.901, 1.536, 15.682], [7.242, 6.996, 15.871], [5.691, 9.811, 16.269], [5.25, 8.013, 15.114], [3.331, 9.715, 13.043], [10.51, 5.367, 18.6], [0.967, 3.308, 17.655], [8.766, 8.736, 15.948], [6.799, 2.623, 16.05], [2.185, 3.217, 15.555], [0.511, 9.26, 15.802], [5.962, 1.773, 13.483], [8.581, 5.126, 15.454], [9.564, 0.42, 17.24], [8.659, 1.817, 15.83], [3.611, 5.07, 15.729], [1.745, 6.334, 15.973], [8.956, 3.077, 14.079], [2.352, 8.513, 17.847], [5.322, 8.117, 18.771]]}, "notes_on_the_results": {"known_limit": "Where our DFT code holds a lanthanide's 4f shell in the core, it uses pslibrary's PAW files with an added f projector. That projector was set by agreement with VASP, so a repeat in VASP isn't wholly independent. "}, "run_times": ["melt and quench of 2 cells with the learned potential PET-MAD, 64 runs (164 atoms): 2,231 to 6,120 s each on 4 vCPUs (AMD EPYC, Intel Xeon).", "r²SCAN relaxation in our DFT code, 128 runs (164 atoms): 119 to 1,340 s each on 16 vCPUs (AMD EPYC, Intel Xeon).", "HSE06 single point in our DFT code, 4 runs (164 atoms): 562 to 1,025 s each on 16 vCPUs (AMD EPYC, Intel Xeon)."]}